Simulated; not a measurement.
{"formula": "NbMo2B4", "space_group": "Immm", "property": "Bader charges", "method": {"name": "r²SCAN, with Bader's analysis of the density", "program": "our DFT code", "known_error": "In our tests on over 100 crystals, our DFT code's and VASP's mean charges of an element differed by 0.01 e in the median, and by about 0.3 e at most, in perchlorates, where our DFT code's match a calculation with all the electrons."}, "notes": ["A Bader charge is not an oxidation state: in a salt it's usually smaller, and in an alloy it also counts how the atoms share the space.", "Our own script averages the atoms' charges, and gives any maximum of the density on a bond between two like atoms of a non-metal or metalloid to those atoms.", "Electrons between the atoms, as in an electride, count as an atom's unless the density has a maximum there."], "structure": {"cell": {"a": 3.092, "b": 3.197, "c": 13.919}, "sites": [["Nb", "2a", 0, 0, 0], ["Mo", "4j", 0.5, 0, 0.1857], ["B", "4i", 0, 0, 0.434], ["B", "4j", 0.5, 0, 0.3652]], "relaxed_in": "r²SCAN", "starting_structure": "a calculated one, made by putting other elements into a structure from the Materials Project or the Crystallography Open Database and relaxing it with the learned potential PET-OMat"}, "values": {"mean_charges_e": {"Nb": 1.47, "Mo": 0.74, "B": -0.73}, "mean_basin_volumes_Å3": {"Nb": 10.9, "Mo": 12.8, "B": 8.1}}, "ground_state": {"method": "r²SCAN", "program": "our DFT code", "energy_above_hull_meV_per_atom": 9, "magnetic_order": "none"}, "run_times": {"this_property": ["Our DFT code, r²SCAN single point with Bader charges (7 atoms, 1,280 k-points): 21 s on 4 vCPUs (AMD EPYC)."]}}